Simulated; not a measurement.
{"formula": "Ra2ZnReO6", "space_group": "Fm-3m", "property": "electric field gradients and quadrupole couplings", "method": {"name": "r²SCAN", "program": "dft", "known_error": "In our tests on 74 crystals, none a known magnet or with a U, 83 quadrupole couplings lay typically 10% from the measured ones, but small ones can be far off, and in four salts with nearly degenerate d orbitals Fe's Mössbauer splittings were mostly 1.6 to 3 times too large."}, "notes": ["The gradients are for atoms at rest. Vzz is the tensor's principal value of largest size. A coupling is the size of eQVzz/h, for the isotope's tabulated quadrupole moment Q (Stone, IAEA, INDC(NDS)-0833, 2021).", "Spin–orbit coupling is left out, which can move the gradients at and beside Re. In our tests it moved some heavy elements' by next to nothing, and Bi's in Bi₂Se₃ by over half.", "The gradients are those of the magnetic state, whose order, uneven filling of the orbitals or slight distortion can give a site a gradient or an asymmetry that the structure's symmetry forbids. Where it makes a site's atoms differ, the largest is given. An NQR line leaves out the hyperfine field of that order, which would split it.", "The remaining notes are on the crystal's structure and ground state.", "Nearly all the compounds of Ra from which the hull is built are copies of like elements' compounds, so a missing competing phase is likelier than usual.", "Without a U, r²SCAN can turn an insulating oxide or halide with moments into a metal.", "The magnetic orders were compared without spin–orbit coupling, which is strong on Re, and can change which is lowest.", "r²SCAN can give a metal moments that are too large, or that the real one lacks, and can choose the wrong order."], "caution": "The crystal's structure or ground state is in some doubt; see the notes after the results.", "values": {"sites": {"Ra": {"Vzz_1e21_V_per_m2": 0.0}, "Zn": {"Vzz_1e21_V_per_m2": 0.0}, "Re": {"Vzz_1e21_V_per_m2": 0.0}, "O": {"Vzz_1e21_V_per_m2": 5.38, "asymmetry": 0.0, "Vzz_axis": "along ⟨100⟩ (towards a neighbouring Re)", "isotope": "17O", "quadrupole_coupling_size_MHz": 3.33, "highest_NQR_line_MHz": 1.0}}}, "structure": {"cell": {"a": 8.221}, "sites": [["Ra", "8c", 0.25, 0.25, 0.25], ["Zn", "4a", 0, 0, 0], ["Re", "4b", 0.5, 0.5, 0.5], ["O", "24e", 0.2645, 0, 0]], "relaxed_in": "r²SCAN", "starting_structure": "a guess, made by putting other elements into another crystal's structure, with its cell estimated from like compounds, by learned potentials and a fit to DFT's volumes"}, "ground_state": {"method": "r²SCAN", "program": "dft", "energy_above_hull_meV_per_atom": 23, "magnetic_order": "ferromagnetic"}, "notes_on_the_results": {"notes": ["Among the atoms of O, Vzz lies along 3 different directions.", "By Löwdin's projections, O's p orbital along the axis of Vzz holds 1.60 electrons, and the two across it 1.68 each on average. These counts move charge from anions to cations, so they compare only between sites with like neighbours, and to about 0.03 electron. In our tests an imbalance of under 0.2 electron followed the gradient poorly.", "The remaining notes are on the crystal's structure and ground state.", "The Re ions lie on a symmetry axis and, by a rough count from the net moment, may have their d level partly filled. Uniform strains that split it led to no clearly lower state, but no run started from a Jahn–Teller distortion that alternates from ion to ion. So r²SCAN could have missed a gap that needs such a distortion, or an order of the orbitals or charges."]}, "run_times": {"this_property": ["r²SCAN single point with electric field gradients, 2 runs (10 atoms, spin-polarised): 20 s (11×11×11 k-mesh) and 40 s (14×14×14 k-mesh) on 16 vCPUs (Intel Xeon).", "r²SCAN single point (10 atoms, 1,024 k-points, spin-polarised): 26 s on 4 vCPUs (AMD EPYC).", "Together these used 18 vCPU-minutes."]}}